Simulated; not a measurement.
{"formula": "CaAgFeF6", "space_group": "P4_2nm", "property": "piezoelectric response", "method": {"name": "r²SCAN+U (U = 2.5 eV on Fe), from the Berry phases and stresses of strained cells, the Born charges and the vibrations at Γ, at 0 K, with those charges from Berry phases, and with the electronic permittivity in HSE06, in its magnetic order", "program": "dft", "known_error": "In our tests of r²SCAN on three crystals like wurtzite, d₃₃ was 2 to 20% from the measured one, and a soft crystal's coefficients, or those whose electrons' and atoms' parts largely cancel, can be much further off; none of those tests was on a magnet."}, "notes": ["Perturbation theory here doesn't take r²SCAN with spin, so the electronic permittivity, on which k² and g rest in part, is HSE06's. In our tests HSE06's electronic permittivity was 5% below the measured one in MnO, and 7 to 25% below PBEsol+U's in four oxides.", "The coefficients are the independent ones of one domain, in Voigt's notation, with x along a and y in the plane of a and b. e is for a held strain, and d for a free crystal. Both change sign in the inverted crystal.", "The remaining notes are on the crystal's structure and ground state.", "In our tests on five chlorides and bromides, the gap in r²SCAN with a U was up to 1.5 eV too narrow. We have tested no fluoride, whose gap may be several eV too narrow.", "r²SCAN+U can choose the wrong magnetic order, or give one to a crystal that really has none."], "caution": "Some of these results are doubtful; see the notes after them.", "structure": {"cell": {"a": 5.105, "c": 10.158}, "sites": [["Ag", "2a", 0, 0, 0], ["Ca", "2a", 0, 0, 0.3273], ["Fe", "2a", 0, 0, 0.6643], ["F", "4c", 0.1744, 0.1744, 0.5167], ["F", "4c", 0.1922, 0.1922, 0.799], ["F", "4c", 0.2317, 0.2317, 0.1763]], "relaxed_in": "r²SCAN+U (U = 2.5 eV on Fe)", "starting_structure": "a calculated one from the Alexandria database"}, "values": {"largest_longitudinal_e_C_per_m2": 0.11, "largest_longitudinal_d_pC_per_N": 1.9, "largest_shear_d_pC_per_N": 2.5, "size_of_hydrostatic_d_pC_per_N": 0.3, "largest_longitudinal_g_mV_m_per_N": 34.4, "largest_thickness_coupling_k2_percent": 0.2, "largest_shear_thickness_coupling_k2_percent": 0.3, "largest_clamped_film_e31f_C_per_m2": 0.11, "largest_harvesting_figure_GPa": 0.21, "e_C_per_m2": {"e15": -0.01, "e31": -0.05, "e33": 0.11}, "d_pC_per_N": null, "elastic_constants_GPa": {"C11": 82.9, "C12": 70.9, "C13": 61.4, "C33": 127, "C44": 9.7, "C66": 57.9}}, "ground_state": {"method": "r²SCAN+U", "program": "dft", "energy_above_hull_meV_per_atom": 40, "magnetic_order": "antiferromagnetic"}, "notes_on_the_results": {"notes": ["Strain coefficients, for a free crystal, as calculated but too unsure to count: d₁₅ = −0.9, d₃₁ = −1.1 and d₃₃ = 1.9 pC/N.", "The longitudinal e is largest in size along c, at +0.11 C/m². Of that, +0.05 comes from the electrons with the atoms held, and +0.06 from the atoms' shifts, to which the vibration at 244 cm⁻¹ (65% F and 32% Ca, by kinetic energy) gives +0.16.", "A plate's most nearly longitudinal thickness vibration has a coupling k² of up to 0.2%, with the plate's normal along c. Along it, the static permittivity with the cell held is 6.3, and the stiffness against stretching is 127 GPa. A shear thickness vibration's k² is up to 0.3%, with the normal along (x, y, z) = (0.54, 0.00, 0.84). Its motion is along (x, y, z) = (0.92, 0.00, −0.40), with an e of 0.05 C/m² in size and a stiffness at zero field of 17.4 GPa. The static permittivity along that normal is 6.6.", "In a film that its substrate holds in the plane, the transverse coefficient e₃₁,f, which is the charge on its faces for a stretch in the plane, is up to 0.11 C/m² in size, with the film's normal along (x, y, z) = (0.19, 0.19, 0.96). With that normal, e₃₁,f is −0.11 C/m² for a stretch along (x, y, z) = (0.71, −0.71, 0.00), against −0.05 for one across that. Of the −0.11, −0.04 comes from the electrons with the atoms held, and −0.07 from the atoms' shifts, to which the vibration at 268 cm⁻¹ (76% F and 23% Ca, by kinetic energy) gives −0.17. The harvesting figure e₃₁,f²/ε is up to 0.21 GPa, with the normal along (x, y, z) = (0.17, 0.17, 0.97), where the film's relative permittivity is 6.4.", "The strain coefficients d are too unsure to count one by one, since together they would change by more than a quarter with C₁₁, C₂₂, … C₆₆ each 1 GPa stiffer and the vibrations stiffer by their likely error. Most of that change comes from the vibrations, the lowest of which is at 23 cm⁻¹. The largest longitudinal d is less sensitive, and is 1.9 pC/N in size, with the field along c. A plate's largest voltage coefficient g is less sensitive, and is 34.4 mV m/N in size, with the field along c. The largest shear coefficient is less sensitive, and is 2.5 pC/N in size, with the field along any direction 33° from c. The hydrostatic coefficient, which is the polarisation that an equal pressure on all sides gives, is less sensitive, and is 0.3 pC/N in size. For a field along the polar axis, in whichever sense gives the larger result, the least of the three principal strain coefficients is −1.1 pC/N.", "The lowest vibration at Γ, at 23 cm⁻¹, is too near zero to tell whether the crystal would distort.", "For comparison, the crystal was relaxed again and calculated wholly in PBEsol, with a U of 3.5 eV on Fe. Its volume there is 0.7% smaller. Its gap on the k-mesh is then 1.49 eV. That gives a largest longitudinal e of 0.14 C/m² and d of 2.4 pC/N. That relaxation, and any run in PBEsol with phonons or Berry phases, count in this record's times, but not in its values."]}, "run_times": {"this_property": ["r²SCAN+U finite-difference Γ-point phonons with their ground state (36 atoms, 32 k-points, spin-polarised): 10 min on 16 vCPUs (Intel Xeon).", "r²SCAN+U single point with Berry-phase polarisation, 27 runs (36 atoms, 4×4×4 k-mesh, spin-polarised): 25 s to 2.5 min each on 16 vCPUs (Intel Xeon), summing to 28 min.", "HSE06 single point (36 atoms, 9 k-points, spin-polarised): 91 s on 16 vCPUs (Intel Xeon).", "HSE06 DFPT permittivity and Born charges with their ground state (36 atoms, 9 k-points, further k-points of its own for the field's response, spin-polarised): 9.6 min on 32 vCPUs (Intel Xeon).", "PBEsol+U single point (36 atoms, 32 k-points, spin-polarised): 26 s on 4 vCPUs (AMD EPYC).", "PBEsol+U single point (36 atoms, 75 k-points, spin-polarised): 22 s on 16 vCPUs (AMD EPYC).", "PBEsol+U relaxation (36 atoms, 32 k-points, spin-polarised, 5 steps): 16 s on 16 vCPUs (Intel Xeon).", "PBEsol+U single point with band energies, 2 runs (36 atoms, 75 k-points, spin-polarised): 44 s (bands at 24 k-points) and 47 s (bands at 30 k-points) on 16 vCPUs (AMD EPYC).", "PBEsol+U DFPT Γ-point phonons, permittivity and Born charges with their ground state (36 atoms, 75 k-points, further k-points of its own for the field's response, spin-polarised): 10 min on 16 vCPUs (Intel Xeon).", "PBEsol+U single point with Berry-phase polarisation, 5 runs (36 atoms, 5×5×5 k-mesh, spin-polarised): 30 to 70 s each on 16 vCPUs, summing to 4.0 min.", "Together these used 20 vCPU-hours."]}}